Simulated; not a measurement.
{"formula": "MgZr2Nb", "space_group": "P4/mmm", "property": "electric field gradients and quadrupole couplings", "method": {"name": "r²SCAN", "program": "dft", "known_error": "In our tests on 74 crystals, none a known magnet or with a U, 83 quadrupole couplings lay typically 10% from the measured ones, but small ones can be far off, and in four salts with nearly degenerate d orbitals Fe's Mössbauer splittings were mostly 1.6 to 3 times too large."}, "notes": ["The gradients are for atoms at rest. Vzz is the tensor's principal value of largest size. A coupling is the size of eQVzz/h, for the isotope's tabulated quadrupole moment Q (Stone, IAEA, INDC(NDS)-0833, 2021).", "The gradients are those of the magnetic state, whose order, uneven filling of the orbitals or slight distortion can give a site a gradient or an asymmetry that the structure's symmetry forbids. Where it makes a site's atoms differ, the largest is given. An NQR line leaves out the hyperfine field of that order, which would split it."], "caution": "Some of these results are doubtful; see the notes after them.", "values": {"sites": {"Mg": {"Vzz_1e21_V_per_m2": -0.45, "asymmetry": 0.0, "isotope": "25Mg", "quadrupole_coupling_size_MHz": 2.15, "highest_NQR_line_MHz": 0.645}, "Zr": {"Vzz_1e21_V_per_m2": 4.15, "asymmetry": 0.0, "isotope": "91Zr", "quadrupole_coupling_size_MHz": 17.7, "highest_NQR_line_MHz": 5.3}, "Nb": {"Vzz_1e21_V_per_m2": 7.18, "asymmetry": 0.0, "Vzz_axis": "along c", "isotope": "93Nb", "quadrupole_coupling_size_MHz": 55.5, "highest_NQR_line_MHz": 9.25}}}, "structure": {"cell": {"a": 3.519, "c": 6.923}, "sites": [["Mg", "1a", 0, 0, 0], ["Zr", "2h", 0.5, 0.5, 0.2722], ["Nb", "1b", 0, 0, 0.5]], "relaxed_in": "r²SCAN", "starting_structure": "a calculated one from the Alexandria database"}, "ground_state": {"method": "r²SCAN", "program": "dft", "energy_above_hull_meV_per_atom": 74, "magnetic_order": "antiferromagnetic", "kind_of_order_is_decided_in_this_method": false}, "notes_on_the_results": {"notes": ["By Löwdin's projections, Nb's d orbitals hold 4.55 electrons, and dxy + dx²−y² − (dxz + dyz)/2 − dz² is −0.03, with z along the axis of Vzz. These counts move charge from anions to cations, so they compare only between sites with like neighbours, and to about 0.03 electron. A positive imbalance makes Vzz more positive, but uneven p orbitals, which aren't counted, often outweigh it.", "At Mg and Zr, a coarser mesh of k-points may change the gradient by up to a quarter, or by 0.04 × 10²¹ V/m² where it is small.", "The remaining notes are on the crystal's structure and ground state.", "The magnetic order is undecided, since the lowest states are too close to rank with confidence. DFT often gives a metal weak moments that the real one lacks, so this one's may not be real."]}, "run_times": {"this_property": ["r²SCAN single point with electric field gradients, 2 runs (8 atoms, spin-polarised): 21 s (1,125 k-points) and 36 s (2,304 k-points) on 16 vCPUs (AMD EPYC).", "r²SCAN single point (8 atoms, 1,200 k-points, spin-polarised): 31 s on 16 vCPUs (AMD EPYC).", "Together these used 23 vCPU-minutes."]}}